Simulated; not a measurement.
{"series": "Scattering at the faces of ZrSi2 (C49), flat and bare", "what_changes": "the face", "about": "These values are gathered from the members' own records, and the series may have further members that aren't given here. A pair of members is compared in the methods that have both. The methods disagree on it if two put it in opposite orders, each by more than any stated margin, and it's otherwise too close to tell if one is within that margin. Signs are counted likewise. A percentage is null where the mean size is within the margin. Agreement between methods doesn't show that they're right.", "quantities": [{"quantity": "drift_lost", "methods_and_checks": ["Plane-wave PAW DFT in the DFT code gave the probabilities with which the face reflects each Bloch state at the Fermi level of a half-infinite crystal into each other one. Boltzmann's equation then gave what that costs a current along the face, with the crystal's own band velocities and one mean free path for all states. Nothing is fitted. Each face is flat, and was relaxed in r²SCAN in its smallest repeat. All methods share those structures. Faces and their endings were chosen by their geometry, and not by their energies. drift_lost is 0 for a face that keeps every electron's velocity along it, and 1 for a diffuse one, and it passes 1 where electrons are turned back. One minus it is the specularity that gives a thick film the same resistivity under Fuchs' boundary condition on this crystal's own Fermi surface. That isn't the one that the free-electron formula would fit, nor the share that keeps its wavevector. The added resistivity times the thickness is for one such face on a film that is much thicker than the mean free path, and doesn't depend on that path. Both are means over the current's directions in the face, unless one is named. A point defect's cross-section is the rise in drift_lost over the flat bare face's, times the area for each defect. The atoms are frozen. Left out are roughness on scales beyond the cell, any conduction by surface states or by a covering layer itself, collisions while an electron lingers at the face, and a thin film's own quantised bands. This method missed its lab check. The main method differed from 14 measured rises in resistivity of thin single-crystal films, of 6 elemental metals, by a factor of 1.8 on average (all too low), with a guessed roughness or cover and the other face diffuse. In the one magnet it was over fourfold too low. It differed from 12 measured effects of covering or roughening a face by a factor of 2.0 on average, and on differences between one metal's covers did hardly better than predicting none. Nearly all of those measurements are from one laboratory. No compound has a firm check. Earlier calculations of scattering at faces missed too. For adsorbates in eight small cells, a cutoff of 570 eV, a thicker slab and a denser self-consistent mesh each moved drift_lost by at most 1.5%, four times the summed k-points by at most 3% (but one bare face's by 7%), and a deeper and finer relaxation by at most 6%. Cells 1.5 times as wide moved it by at most 3% for four rough faces and by +13% for an oxidised one, and raised four lone adsorbates' cross-sections by 0 to 23%. A smearing of 0.2 eV can itself change a face's reflections. Quantum wave packets, in tight-binding models fitted to DFT, were run on wide unrelaxed films 4 to 10 nm thick, with a lifetime of 15 fs. Their rise over the bulk's resistivity was the following multiple of this model's for the same finite film: 1.07 to 1.4 for rough Cu(111) and Cu(100), 1.4 to 1.6 for rough Rh(111), 1.6 to 2.4 for rough Mo(100), 0.8 to 0.9 for flat Cu(111), 1.2 to 1.3 for flat Rh(111), and 1.6 to 1.9 for flat Mo(100). On flat Cu(100) they gave a rise of 2 to 4%, where this model gives under 0.5%."], "members": [{"member": "ZrSi2(001)", "note": "Its values are averaged over the thermal window at 300 K, and aren't the Fermi level's alone. With one lifetime in place of one path, its drift_lost in r²SCAN is 0.32.", "r²SCAN": 0.298, "PBEsol": 0.278, "LAK": 0.313}, {"member": "ZrSi2(110), ending in Si that lies 0.37 Å above the next layer, of Si", "r²SCAN": 0.692, "PBEsol": 0.694, "LAK": 0.681}, {"member": "ZrSi2(110), ending in Si that lies 0.52 Å above the next layer, of Zr", "note": "Its own record has a doubt.", "r²SCAN": 0.709, "PBEsol": 0.711, "LAK": 0.707}], "agreement": {"margin": 0.02, "all methods": {"on_each_member's_sign": {"agree": 3, "disagree": 0}, "on_each_pair's_order": {"agree": 2, "disagree": 0, "too_close_to_tell": 1}}, "PBEsol against r²SCAN": {"on_each_member's_sign": {"agree": 3, "disagree": 0}, "on_each_pair's_order": {"agree": 2, "disagree": 0, "too_close_to_tell": 1}, "mean_difference": -0.00533, "mean_absolute_difference_as_percent_of_the_mean_size": 1.4, "mean_absolute_difference_in_changes_between_members_as_percent_of_their_mean_size": 5.4}, "LAK against r²SCAN": {"on_each_member's_sign": {"agree": 3, "disagree": 0}, "on_each_pair's_order": {"agree": 2, "disagree": 0, "too_close_to_tell": 1}, "mean_difference": 0.000667, "mean_absolute_difference_as_percent_of_the_mean_size": 1.6, "mean_absolute_difference_in_changes_between_members_as_percent_of_their_mean_size": 6.3}}}, {"quantity": "one face's added resistivity times the film's thickness, in µΩ cm nm", "methods_and_checks": ["Plane-wave PAW DFT in the DFT code gave the probabilities with which the face reflects each Bloch state at the Fermi level of a half-infinite crystal into each other one. Boltzmann's equation then gave what that costs a current along the face, with the crystal's own band velocities and one mean free path for all states. Nothing is fitted. Each face is flat, and was relaxed in r²SCAN in its smallest repeat. All methods share those structures. Faces and their endings were chosen by their geometry, and not by their energies. drift_lost is 0 for a face that keeps every electron's velocity along it, and 1 for a diffuse one, and it passes 1 where electrons are turned back. One minus it is the specularity that gives a thick film the same resistivity under Fuchs' boundary condition on this crystal's own Fermi surface. That isn't the one that the free-electron formula would fit, nor the share that keeps its wavevector. The added resistivity times the thickness is for one such face on a film that is much thicker than the mean free path, and doesn't depend on that path. Both are means over the current's directions in the face, unless one is named. A point defect's cross-section is the rise in drift_lost over the flat bare face's, times the area for each defect. The atoms are frozen. Left out are roughness on scales beyond the cell, any conduction by surface states or by a covering layer itself, collisions while an electron lingers at the face, and a thin film's own quantised bands. This method missed its lab check. The main method differed from 14 measured rises in resistivity of thin single-crystal films, of 6 elemental metals, by a factor of 1.8 on average (all too low), with a guessed roughness or cover and the other face diffuse. In the one magnet it was over fourfold too low. It differed from 12 measured effects of covering or roughening a face by a factor of 2.0 on average, and on differences between one metal's covers did hardly better than predicting none. Nearly all of those measurements are from one laboratory. No compound has a firm check. Earlier calculations of scattering at faces missed too. For adsorbates in eight small cells, a cutoff of 570 eV, a thicker slab and a denser self-consistent mesh each moved drift_lost by at most 1.5%, four times the summed k-points by at most 3% (but one bare face's by 7%), and a deeper and finer relaxation by at most 6%. Cells 1.5 times as wide moved it by at most 3% for four rough faces and by +13% for an oxidised one, and raised four lone adsorbates' cross-sections by 0 to 23%. A smearing of 0.2 eV can itself change a face's reflections. Quantum wave packets, in tight-binding models fitted to DFT, were run on wide unrelaxed films 4 to 10 nm thick, with a lifetime of 15 fs. Their rise over the bulk's resistivity was the following multiple of this model's for the same finite film: 1.07 to 1.4 for rough Cu(111) and Cu(100), 1.4 to 1.6 for rough Rh(111), 1.6 to 2.4 for rough Mo(100), 0.8 to 0.9 for flat Cu(111), 1.2 to 1.3 for flat Rh(111), and 1.6 to 1.9 for flat Mo(100). On flat Cu(100) they gave a rise of 2 to 4%, where this model gives under 0.5%."], "members": [{"member": "ZrSi2(001)", "note": "Its values are averaged over the thermal window at 300 K, and aren't the Fermi level's alone. With one lifetime in place of one path, its drift_lost in r²SCAN is 0.32.", "r²SCAN": 20.36, "PBEsol": 17.79, "LAK": 22.06}, {"member": "ZrSi2(110), ending in Si that lies 0.37 Å above the next layer, of Si", "r²SCAN": 39.34, "PBEsol": 37.87, "LAK": 39.47}, {"member": "ZrSi2(110), ending in Si that lies 0.52 Å above the next layer, of Zr", "note": "Its own record has a doubt.", "r²SCAN": 40.36, "PBEsol": 38.78, "LAK": 40.97}], "agreement": {"margin": 0.3, "all methods": {"on_each_member's_sign": {"agree": 3, "disagree": 0}, "on_each_pair's_order": {"agree": 3, "disagree": 0}}, "PBEsol against r²SCAN": {"on_each_member's_sign": {"agree": 3, "disagree": 0}, "on_each_pair's_order": {"agree": 3, "disagree": 0}, "mean_difference": -1.87, "mean_absolute_difference_as_percent_of_the_mean_size": 5.6, "mean_absolute_difference_in_changes_between_members_as_percent_of_their_mean_size": 5.5}, "LAK against r²SCAN": {"on_each_member's_sign": {"agree": 3, "disagree": 0}, "on_each_pair's_order": {"agree": 3, "disagree": 0}, "mean_difference": 0.813, "mean_absolute_difference_as_percent_of_the_mean_size": 2.4, "mean_absolute_difference_in_changes_between_members_as_percent_of_their_mean_size": 7.9}}}]}